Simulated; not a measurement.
{"formula": "Cs3PbNp3S8", "space_group": "R-3m", "property": "Mössbauer parameters", "of": {"nucleus": "237Np"}, "method": {"name": "r²SCAN+rVV10", "program": "dft", "known_error": "In our tests its isomer shifts missed 6 measured ones by 6 mm/s on average, of a range of 92."}, "notes": ["The parameters are for atoms at rest. They are calculated with harder PAW data than usual. Velocities are for the γ ray of 59.54 keV. The coupling is eQVzz, for the ground level's tabulated quadrupole moment Q of +3886 mb (Stone, IAEA, INDC(NDS)-0833, 2021).", "The isomer shift is against NpAl₂, from the density at the nucleus by a straight line that is fitted to the measured shifts of 6 sites. So few sites, of which only one is in a metal, make the known error itself unsure. The one of Np(VI) was missed by 16 mm/s when it was left out of the fit. We haven't compared this nucleus's calculated couplings with measured ones.", "Spin–orbit coupling is left out, which can move the gradients at and beside Pb and Np. In our tests it moved some heavy elements' by next to nothing, and Bi's in Bi₂Se₃ by over half.", "The gradients are those of the magnetic state, whose order, uneven filling of the orbitals or slight distortion can give a site a gradient or an asymmetry that the structure's symmetry forbids.", "The remaining notes are on the crystal's structure and ground state.", "A partly filled 5f shell has several states in r²SCAN, and a calculation can end in one that is up to 0.1 eV per atom above the lowest, with another gap and another ranking of the magnetic orders.", "The ground state's moments on neptunium are the spins alone, without the orbital moments that spin–orbit coupling brings. The real moments on neptunium, and their order, may be quite different, or they may vanish.", "r²SCAN puts the filled 5f levels of neptunium too high and the empty ones too low, which can close a gap, and then makes its magnetic order unreliable.", "The ground state's two gaps alone don't show whether spin–orbit coupling has inverted the bands.", "r²SCAN+rVV10 can give a metal moments that are too large, or that the real one lacks, and can choose the wrong order."], "caution": "The crystal's structure or ground state is in some doubt; see the notes after the results.", "structure": {"cell": {"a": 8.255, "c": 23.995}, "sites": [["Cs", "9d", 0.5, 0, 0.5], ["Pb", "3a", 0, 0, 0], ["Np", "9e", 0.5, 0, 0], ["S", "6c", 0, 0, 0.2723], ["S", "18h", 0.1551, 0.8449, 0.6058]], "relaxed_in": "r²SCAN+rVV10", "starting_structure": "a calculated one from the Alexandria database"}, "values": {"sites": {"Np": {"isomer_shift_mm_per_s": 5, "quadrupole_coupling_mm_per_s": null}}}, "ground_state": {"method": "r²SCAN+rVV10", "program": "dft", "energy_above_hull_meV_per_atom": 16, "magnetic_order": "ferromagnetic", "kind_of_order_is_decided_in_this_method": false}, "notes_on_the_results": {"notes": ["At Np the calculation gives a quadrupole coupling eQVzz of +30.05 mm/s, from Vzz = +15.4 at 70° to its shortest bond (to S) and η = 0.30, with Vzz in 10²¹ V/m².", "No quadrupole coupling is given as a value, since the f shell may be partly filled, and this calculation can't be relied on for which of its orbitals are filled.", "No hyperfine field is given, since at Np it usually comes mostly from the 5f electrons' orbital moment, which needs spin–orbit coupling.", "The remaining notes are on the crystal's structure and ground state.", "The magnetic order is undecided, since the lowest states are too close to rank with confidence.", "The gap depends on the order: in r²SCAN+rVV10 and on the same k-points, another state, with opposed spins and no net moment, has a gap of 0.37 eV."]}, "run_times": {"this_property": ["r²SCAN+rVV10 single point with electric field gradients, 2 runs (15 atoms, spin-polarised, 800 eV cutoff): 7.6 min (6×6×6 k-mesh) and 10 min (432 k-points) on 16 vCPUs (Intel Xeon)."]}}